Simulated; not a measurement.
{"formula": "PbNiPdO4", "space_group": "Imma", "property": "band gap", "method": {"name": "HSE06, without phonons or spin–orbit coupling, but for the values that name the coupling", "program": "dft", "known_error": "In our tests on 44 magnetic insulators of 3d metals, HSE06 missed the measured gap, mostly an edge of absorption, by 0.7 eV on average, and was usually too wide."}, "notes": ["Whether the gap is direct is judged in the zone of the magnetic cell, which is twice as large as the crystal's primitive cell and folds its bands.", "HSE06 can hold up moments and open a false gap in a compound that is really a metal, as many with one d electron or a mixed valence are.", "That is with the moments along c, and is only an estimate, since a magnet's band edges may be other states in the two methods.", "The remaining notes are on the crystal's structure and ground state.", "r²SCAN+U can choose the wrong magnetic order, or give one to a crystal that really has none."], "caution": "The crystal's structure or ground state is in some doubt; see the notes after the results.", "values": {"band_gap_eV": 0.9, "gap_type": "direct", "least_direct_gap_eV": 0.9, "band_gap_with_spin_orbit_eV": 0.85, "sizes_of_the_largest_moments_within_atomic_spheres_μB": {"Ni": 1.72}}, "structure": {"cell": {"a": 6.232, "b": 6.722, "c": 8.675}, "sites": [["Pb", "4e", 0, 0.25, 0.6363], ["Ni", "4a", 0, 0, 0], ["Pd", "4c", 0.25, 0.25, 0.25], ["O", "8h", 0, 0.0579, 0.2376], ["O", "8i", 0.215, 0.25, 0.0179]], "relaxed_in": "r²SCAN+U (U = 2.4 eV on Ni)", "starting_structure": "a calculated one from the Alexandria database"}, "ground_state": {"method": "r²SCAN+U", "program": "dft", "energy_above_hull_meV_per_atom": 57, "band_gap_eV": 0.45, "band_gap_with_spin_orbit_eV": 0.41, "magnetic_order": "antiferromagnetic"}, "notes_on_the_results": {"notes": ["The gap with spin–orbit coupling is HSE06's, less the 0.05 eV that the coupling takes from the gap in r²SCAN+U on this structure.", "The coupling changes the ground state's gap by at most a third, and on average narrows its direct gaps by under a third of the least one, so the bands are taken not to be inverted by it.", "The remaining notes are on the crystal's structure and ground state.", "The ground state's band edges weren't searched for again with spin–orbit coupling, so its gap with that may be too wide."]}, "run_times": {"this_property": ["HSE06 single point with band energies, 2 runs (28 atoms, 24 k-points, bands at 5 k-points, spin-polarised): 93 s to 2.6 min each on 16 vCPUs (Intel Xeon).", "PBEsol+U single point, 2 runs (28 atoms, 8 k-points, spin-polarised): 17 to 18 s each on 4 vCPUs (Intel Xeon).", "PBEsol+U search for the lowest filling of the orbitals (28 atoms, 8 k-points, spin-polarised, light settings): 30 s on 4 vCPUs (Intel Xeon).", "Together these used 71 vCPU-minutes."]}}